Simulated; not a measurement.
{"formula": "Zn3(PO4)2", "space_group": "P2_1/c", "property": "elastic stiffness", "method": {"name": "r²SCAN, from the stresses under strains of about 1% with the atoms relaxed, at 0 K", "program": "dft", "known_error": "In our tests of r²SCAN on semiconductors and insulators without moments, the bulk modulus was typically 6% from the measured one (167 crystals), and the shear modulus 4%, mostly too high (57)."}, "notes": ["The constants are the independent ones, in Voigt's notation, with x along a and y in the plane of a and b.", "The first three moduli are a polycrystal's, as Hill's means of Reuss's and Voigt's bounds, and they give the sound speeds and the Debye temperature. The hydrostatic bulk modulus is a single crystal's, in the limit of zero pressure. The minimum conductivity is Cahill's estimate of what vibrations alone would carry in the same solid fully disordered, at high temperature, and isn't the crystal's.", "An elastically stable crystal can still have unstable vibrations.", "The remaining notes are on the crystal's structure and ground state.", "The gap in r²SCAN is typically 20 to 30% too narrow, by our tests."], "caution": "The crystal's structure or ground state is in some doubt; see the notes after the results.", "structure": {"cell": {"a": 8.271, "b": 9.137, "c": 8.716, "beta": 112.96}, "sites": [["Zn", "4e", 0.0131, 0.1104, 0.3704], ["Zn", "4e", 0.2962, 0.1118, 0.0562], ["Zn", "4e", 0.4158, 0.7338, 0.0311], ["P", "4e", 0.1409, 0.614, 0.6793], ["P", "4e", 0.3574, 0.0599, 0.6915], ["O", "4e", 0.044, 0.181, 0.9228], ["O", "4e", 0.1285, 0.042, 0.2359], ["O", "4e", 0.1612, 0.0201, 0.603], ["O", "4e", 0.2213, 0.7255, 0.8188], ["O", "4e", 0.2517, 0.6009, 0.5725], ["O", "4e", 0.3953, 0.1836, 0.5905], ["O", "4e", 0.3943, 0.1143, 0.8702], ["O", "4e", 0.471, 0.5761, 0.1994]], "relaxed_in": "r²SCAN", "starting_structure": "a calculated one from the Materials Project"}, "values": {"bulk_modulus_GPa": 89.0, "shear_modulus_GPa": 33.6, "young_modulus_GPa": 89.5, "poisson_ratio": 0.33, "elastically_stable": true, "elastic_constants_GPa": {"C11": 124, "C12": 78.5, "C13": 54.2, "C22": 170, "C23": 87.7, "C33": 108, "C44": 53.2, "C55": 31.4, "C66": 35.7, "C15": 13.6, "C25": -4.3, "C35": -9.3, "C46": -4.2}, "density_g_per_cm3": 4.23, "hydrostatic_bulk_modulus_GPa": 84.4, "bulk_modulus_bounds_GPa": [84.4, 93.6], "shear_modulus_bounds_GPa": [31.0, 36.2], "universal_anisotropy_index": 0.94, "bulk_over_shear_modulus": 2.65, "young_moduli_along_x_y_z_GPa": [74.8, 86.3, 57.4], "linear_compressibilities_along_x_y_z_per_TPa": [5.18, 0.1, 6.56], "longitudinal_sound_speed_km_per_s": 5.63, "transverse_sound_speed_km_per_s": 2.82, "mean_sound_speed_km_per_s": 3.16, "debye_temperature_K": 415, "minimum_lattice_thermal_conductivity_W_per_m_K": 1.2}, "measured": ["Measured on Zn3(PO4)2 (monoclinic, C2/c): density 3.83 g/cm³.", "Measured on Zn3(PO4)2 (monoclinic): density 4 g/cm³ (288 K)."], "ground_state": {"method": "r²SCAN", "program": "dft", "energy_above_hull_meV_per_atom": 9, "magnetic_order": "none"}, "notes_on_the_results": {"notes": ["The remaining notes are on the crystal's structure and ground state.", "The crystal lies 9 meV per atom above another structure of this formula, a measured one (COD 1534346) in space group C2/c."]}, "run_times": {"this_property": ["r²SCAN relaxation in a fixed cell for the elastic constants, 9 runs (52 atoms, 36 k-points): from 10 s (2 steps) to 77 s (6 steps) on 16 vCPUs, summing to 6.3 min."]}}